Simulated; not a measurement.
{"formula": "Cu2VS4", "space_group": "P-42m", "property": "one free layer's structure and bands, and the energy to peel it off the crystal", "method": {"name": "r²SCAN+rVV10", "program": "dft", "known_error": "Layers with moments or a Hubbard U are all but untested against measurement, and in our tests of r²SCAN+rVV10 on others its exfoliation energies lay within the wide scatter of measurements for three crystals and 35% under the one measurement for a fourth, and of gapless layers only graphene has been compared, whose work function it put 0.3 eV too low."}, "notes": ["The layer's values leave out spin–orbit coupling.", "r²SCAN can give a metal moments that the real one lacks, so the layer's may be false, and so may the bands that it has with them.", "The shortest contact between the crystal's layers is S–S.", "The layer was relaxed with about 14 Å of vacuum between its images, keeping its symmetry, and wasn't tested for distortions or unstable vibrations. Its cell is converged to about 0.3% by its stress, with any steps made between relaxations in fixed cells.", "The space group and the ground state are the bulk crystal's, as are the sizes of the errors in the later notes, though their warnings about the method hold for the layer too."], "caution": "Some of these results are doubtful; see the notes after them.", "structure": {"free_layer": {"layer_group_in_its_standard_setting": "p-42m", "cell": {"a": 5.368, "b": 5.368, "gamma": 90.0}, "columns": ["element", "x", "y", "height_Å", "moment_within_its_sphere_μB"], "atoms": [["Cu", 0.0, 0.5, 0.0, 0.18], ["Cu", 0.5, 0.0, 0.0, 0.18], ["V", 0.0, 0.0, 0.0, -0.11], ["S", 0.2351, 0.7649, -1.232, 0.11], ["S", 0.7649, 0.2351, -1.232, 0.11], ["S", 0.2351, 0.2351, 1.232, 0.11], ["S", 0.7649, 0.7649, 1.232, 0.11]], "relaxed_in": "r²SCAN+rVV10"}, "bulk_crystal": {"cell": {"a": 5.368, "c": 4.955}, "sites": [["Cu", "2e", 0.5, 0, 0], ["V", "1a", 0, 0, 0], ["S", "4n", 0.236, 0.236, 0.2475]], "relaxed_in": "r²SCAN+rVV10", "starting_structure": "a calculated one from the Alexandria database"}}, "values": {"exfoliation_energy_meV_per_Å2": 18.6, "exfoliation_energy_meV_per_atom": 77, "exfoliation_energy_from_a_better_stacking_meV_per_Å2": 20.0, "layer_band_gap_eV": 0.0, "layer_states_at_fermi_level_per_eV_per_atom": 0.52, "layer_work_function_eV": 6.05, "layer_magnetic_order": "ferrimagnetic", "layer_net_moment_μB_per_formula_unit": 0.95, "layer_thickness_between_outermost_nuclei_Å": 2.46, "layer_strain_when_freed_percent": 0.0, "layer_spacing_in_the_crystal_Å": 4.96, "shortest_contact_between_layers_Å": 3.56}, "ground_state": {"method": "r²SCAN+rVV10", "program": "dft", "energy_above_hull_meV_per_atom": 99, "magnetic_order": "ferromagnetic", "kind_of_order_is_decided_in_this_method": false}, "notes_on_the_results": {"notes": ["By an estimate from runs of rigid layers, the crystal would gain 1.4 meV/Å² by sliding its layers to another stacking.", "The free layer keeps the order of spins that it has within the crystal, though the crystal as a whole is ferromagnetic, and no other was tried.", "The remaining notes are on the crystal's structure and ground state.", "The magnetic order is undecided, since the lowest states are too close to rank with confidence. DFT often gives a metal weak moments that the real one lacks, so this one's may not be real."]}, "run_times": {"this_property": ["r²SCAN+rVV10 single point, 5 runs (7 atoms, 1,694 k-points, spin-polarised): 18 to 69 s each on 16 vCPUs (AMD EPYC), summing to 3.4 min.", "r²SCAN+rVV10 single point, 2 runs (7 atoms, 121 k-points, spin-polarised, cell with vacuum): 34 s each on 4 vCPUs (AMD EPYC).", "r²SCAN+rVV10 relaxation in a fixed cell, 2 runs (7 atoms, 121 k-points, spin-polarised, cell with vacuum): 15 s (3 steps) and 20 s (5 steps) on 16 vCPUs (AMD EPYC).", "r²SCAN+rVV10 single point with band energies, 2 runs (7 atoms, 121 k-points, spin-polarised, cell with vacuum): 16 s (bands at 17 k-points) and 23 s (bands at 69 k-points) on 16 vCPUs (AMD EPYC).", "Together these used 79 vCPU-minutes."]}}